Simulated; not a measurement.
{"formula": "La2O3", "space_group": "P-3m1", "property": "a dopant's or impurity's charge states, levels and formation energy", "of": {"defect": "Ag on La's site"}, "series": ["Guests on La's site in La2O3 (P-3m1)", "Ag on La's site in different crystals"], "results": {"r²SCAN": {"method": {"name": "r²SCAN supercell at one k-point, searched from several starting structures in PBEsol, corrected for its size, and set against HSE06's band edges, with the energies of the states that are stable or nearly so from a larger supercell of 120 atoms", "program": "VASP 6.6.1 for the supercells and the alignment of the band edges, and our DFT code for the host's permittivities, gap in HSE06 and competing phases, with our own scripts for the search, the relaxations and the size correction", "known_error": "As it's run here, against 33 measured levels of 4d and 5d metals on a site (21 in Si or Ge), this method was 0.18 eV off on average, or 14% of the gap (35% at worst), and mostly too high, where guessing mid-gap is 26% off. Any that it didn't find in the gap (5) count as at its edge. That passed our mark. The tests of the method as it's run here weren't blind: the calculation, and our rules for which values count, were refined after results on those cases had been seen, though nothing was fitted to them. Formation energies were checked only for 8 interstitial 3d metals in Si, and were 0.43 eV (16%) from measured ones on average, and mostly too low.", "formation_energies": "They are VASP's, all lowered by 0.09 eV, which is our DFT code's difference from it on single points at a charge of −2, each with its own elements. That is because VASP's PAW files here are lighter. At a charge of +3 the shifted energy still lies about 0.11 eV above our DFT code's."}, "values": {"host_band_gap_in_HSE06_eV": 5.28, "stable_charges": [2, 0, -2, -4], "further_charges_may_be_stable": true, "transition_levels": [{"charges": "+2/0", "above_valence_band_eV": 1.19, "below_conduction_band_eV": 4.09}, {"charges": "0/-2", "above_valence_band_eV": 1.78, "below_conduction_band_eV": 3.5}, {"charges": "-2/-4", "above_valence_band_eV": 4.54, "below_conduction_band_eV": 0.74}], "formation_energy_with_fermi_level_at_valence_band_top_eV": {"+2": -0.23, "+1": 1.47, "0": 2.15, "-1": 4.07, "-2": 5.72, "-3": 10.74, "-4": 14.81}, "formation_energy_with_fermi_level_in_mid_gap_eV": 0.44, "growth_for_these_energies": {"favours_the_defect": "most", "chemical_potentials_from_elements_at_0_K_eV": {"Ag": 0.0, "La": -7.53}, "in_equilibrium_with": ["elemental Ag", "O₂ gas at 1000 K and 1 bar"]}, "capture_of_a_carrier": {"charge_before": 0, "captures": "electron", "zero_phonon_line_eV": 3.37, "relaxation_energy_eV": 1.26, "mean_phonon_energy_meV": 62, "huang_rhys_factor": 20.1, "classical_barrier_to_nonradiative_capture_eV": 0.89, "emission_peak_if_radiative_eV": 2.12, "emission_width_at_300_K_eV": 0.72}}, "bader_charges": {"method": "Bader's partition of r²SCAN's density in our DFT code, on VASP's structures and spins, in units of e. They are usually much smaller than formal charges.", "by_the_cell's_charge": {"+3": {"guest": 1.14, "atom_that_it_replaces": 2.09, "nearest_neighbours": [{"element": "O", "count": 4, "mean_charge": -1.18, "in_the_perfect_crystal": -1.39}]}, "+2": {"guest": 1.13, "atom_that_it_replaces": 2.09, "nearest_neighbours": [{"element": "O", "count": 4, "mean_charge": -1.18, "in_the_perfect_crystal": -1.39}]}, "0": {"guest": 1.11, "atom_that_it_replaces": 2.09, "nearest_neighbours": [{"element": "O", "count": 4, "mean_charge": -1.19, "in_the_perfect_crystal": -1.39}]}, "−2": {"guest": 0.55, "atom_that_it_replaces": 2.09, "nearest_neighbours": [{"element": "O", "count": 3, "mean_charge": -1.33, "in_the_perfect_crystal": -1.37}]}, "−4": {"guest": -0.53, "atom_that_it_replaces": 2.09, "nearest_neighbours": [{"element": "La", "count": 3, "in_the_perfect_crystal": 2.09}, {"element": "O", "count": 6, "mean_charge": -1.38, "in_the_perfect_crystal": -1.39}]}}}, "second_code": {"method": "Our DFT code repeated the stable states in r²SCAN as single points on VASP's structures and spins, with its own PAW files and its own energies of the elements. It then searched each for a lower electronic state, with the spin free and the atoms held. The structures, the band edges, any change in a larger supercell and any hydrogen-like estimate are taken from the first calculation, so those aren't checked.", "levels_above_valence_band": {"(+2/0)": {"VASP_eV": 1.19, "dft_eV": 1.22, "difference_as_percent_of_the_gap": 0.5}, "(0/−2)": {"VASP_eV": 1.78, "dft_eV": 1.79, "difference_as_percent_of_the_gap": 0.1}, "(−2/−4)": {"VASP_eV": 4.54, "dft_eV": 4.53, "difference_as_percent_of_the_gap": -0.3}}, "formation_energy_from_the_elements_in_mid_gap": {"VASP_eV": 8.06, "dft_eV": 7.97, "difference_as_percent": -1.1}, "search_by_charge": {"+3": "It found no state more than 0.05 eV lower.", "+2": "It found no state more than 0.05 eV lower.", "0": "It found no state more than 0.05 eV lower.", "−2": "It found no state more than 0.05 eV lower.", "−4": "It found no state more than 0.05 eV lower."}}, "g0w0": {"method": "Our DFT code ran G₀W₀ from r²SCAN, without spin–orbit coupling, on the host's own cell, with a k-mesh of 5×5×4, and on the defect's closed shells, with the supercell's 60 sites and one k-point. A closed shell's quasiparticle gives the level with the atoms held, and our own code corrects that for the cell's size, taking its charge as a point. VASP's energy of the relaxation that follows is added where an electron leaves, and subtracted where one arrives. A level that takes several electrons at once is the mean of its steps. These levels weren't converged in the cell's size or checked against measurements, and a d or f level can depend strongly on the functional from which G₀W₀ starts.", "host's_gap_eV": 5.56, "levels": {"(+2/0)": {"r²SCAN's_level_as_percent_of_HSE06's_gap": 23, "no_value_in_G₀W₀": "Some of the charge went to a band."}, "(0/−2)": {"r²SCAN's_level_as_percent_of_HSE06's_gap": 34, "G₀W₀'s_level_above_its_valence_band_eV": 1.56, "as_percent_of_its_gap": 28, "steps": [{"from_charge": 0, "to_charge": -1, "G₀W₀'s_level_with_the_atoms_held_eV": 3.02, "r²SCAN's_relaxation_energy_eV": 1.26, "change_in_a_larger_supercell_eV": 0.01}, {"from_charge": -2, "to_charge": -1, "G₀W₀'s_level_with_the_atoms_held_eV": 0.46, "r²SCAN's_relaxation_energy_eV": 0.88, "change_in_a_larger_supercell_eV": 0.03}]}}}}, "HSE06": {"method": {"name": "HSE06 supercell at one k-point, with the atoms relaxed from where r²SCAN left them after a search in PBEsol, and also from where the other hybrid did, and corrected for its size, with r²SCAN's changes of energy in a larger supercell of 120 atoms", "program": "Our DFT code, after the semilocal runs in VASP 6.6.1, with our own scripts for the search, the relaxations and the size correction", "known_error": "As it's run here, against 33 measured levels of 4d and 5d metals on a site (21 in Si or Ge), this method was 0.12 eV off on average, or 10% of the gap (32% at worst), and mostly too high, where guessing mid-gap is 26% off. Any that it didn't find in the gap (6) count as at its edge. That passed our mark. The tests of the method as it's run here weren't blind: the calculation, and our rules for which values count, were refined after results on those cases had been seen, though nothing was fitted to them."}, "values": {"host_band_gap_eV": 5.23, "stable_charges": [2, 0, -2, -4], "further_charges_may_be_stable": true, "transition_levels": [{"charges": "+2/0", "above_valence_band_eV": 1.29, "below_conduction_band_eV": 3.94}, {"charges": "0/-2", "above_valence_band_eV": 1.59, "below_conduction_band_eV": 3.65}, {"charges": "-2/-4", "above_valence_band_eV": 4.57, "below_conduction_band_eV": 0.66}]}}, "DD-RSH-CAM": {"method": {"name": "DD-RSH-CAM supercell at one k-point, with the atoms relaxed from where r²SCAN left them after a search in PBEsol, and corrected for its size, with r²SCAN's changes of energy in a larger supercell of 120 atoms", "program": "Our DFT code, after the semilocal runs in VASP 6.6.1, with our own scripts for the search, the relaxations and the size correction", "known_error": "As it's run here, against 31 measured levels of 4d and 5d metals on a site (21 in Si or Ge), this method was 0.17 eV off on average, or 13% of the gap (32% at worst), and mostly too high, where guessing mid-gap is 25% off. Any that it didn't find in the gap (6) count as at its edge. That passed our mark. It gave no value for 2 more. The tests of the method as it's run here weren't blind: the calculation, and our rules for which values count, were refined after results on those cases had been seen, though nothing was fitted to them."}, "values": {"host_band_gap_eV": 6.23, "stable_charges": [2, 1, -2, -4], "further_charges_may_be_stable": true, "transition_levels": [{"charges": "+2/+1", "above_valence_band_eV": 1.96, "below_conduction_band_eV": 4.27}, {"charges": "+1/-2", "above_valence_band_eV": 2.1, "below_conduction_band_eV": 4.14}, {"charges": "-2/-4", "above_valence_band_eV": 5.27, "below_conduction_band_eV": 0.96}]}}}, "formation_energy_from_the_elements_in_mid_gap": {"about": "The guest comes from its element at 0 K, and any atom that it replaces returns to its own, so no compound limits their chemical potentials. The Fermi level is in the middle of HSE06's gap, and each method has its own lowest charge there. The elements have r²SCAN's structures and magnetic orders in each method, but for weak moments and moves worth under 0.05 eV, and any change that r²SCAN found in a larger supercell is added in each, except as the notes on HSE06 say. Unless it's noted otherwise, the r²SCAN and rev-vdW-DF2 values are VASP's, shifted by our DFT code's difference from it on single points in r²SCAN. The HSE06 value comes from the same code and supercells as its levels, with no dispersion forces. The rev-vdW-DF2 value comes from single points in VASP on r²SCAN's structures and spins, at each charge within 0.5 eV of the lowest in r²SCAN. HSE06's and rev-vdW-DF2's formation energies haven't been checked against measurements. HSE06's value rests on elemental La, and a hybrid is poorly suited to a metal with partly filled d bands.", "r²SCAN": {"program": "VASP, shifted towards our DFT code", "charge": -2, "energy_eV": 7.97}, "HSE06": {"program": "our DFT code", "charge": -2, "energy_eV": 7.85, "by_charge_with_fermi_level_at_valence_band_top_eV": {"+2": 7.33, "0": 9.91, "−2": 13.09, "−4": 22.24}}, "rev-vdW-DF2": {"program": "VASP, shifted towards our DFT code", "charge": -2, "energy_eV": 7.48}, "agreement": {"on_the_sign": "they agree", "spread_eV": 0.49, "spread_as_percent_of_the_mean_size": 6}}, "explaining_quantities": {"about": "These are for the first supercell, and the charges that came out stable, except those whose energy is only an estimate. Each functional relaxes from the last one's structure, and stops once it's predicted to gain under 8 meV more (16 in r²SCAN, after its first step), so distances may be a few hundredths of an Å off its own minimum, or still the last one's. One k-point can split bonds that should be equal, by as much as 6% for a soft centre in a narrow gap, and so a splitting of that size doesn't show a real distortion. A guest's move off its site may be false too. Orbitals are Kohn–Sham ones at the supercell's one k-point, which misses the band edges, and count from that functional's own valence-band top with no correction for the cell's charge, so they aren't transition levels. The nearest atoms needn't all be bonded.", "host_band_edges_on_r²SCAN's_structure_with_the_mean_potentials_aligned": {"r²SCAN": {"valence_band_top_eV": 0.0, "conduction_band_bottom_eV": 4.24}, "HSE06": {"valence_band_top_eV": -0.69, "conduction_band_bottom_eV": 4.59}}, "host_static_permittivity_in_r²SCAN_principal_values": [26.0, 26.0, 26.7], "r²SCAN": {"moments_and_shares": "within VASP's atomic spheres", "nearest_atoms_of_the_replaced_atom_Å": {"O": [2.36, 2.36, 2.36, 2.45, 2.73, 2.73, 2.73]}, "by_charge": {"+3": {"is_settled": false, "nearest_atoms_Å": {"O": [1.99, 1.99, 2.03, 2.07, 2.65], "La": [3.23, 3.29]}, "guest_off_its_site_Å": 1.03, "largest_move_of_a_host_atom_Å": 1.95, "the_cell's_moment_μB": 1, "moment_on_the_guest_μB": 0.01, "highest_filled_orbital": {"eV": -0.04, "percent_on_the_guest": 0}, "lowest_empty_orbital": {"eV": 0.41, "percent_on_the_guest": 2}}, "+2": {"nearest_atoms_Å": {"O": [1.99, 1.99, 2.04, 2.08, 2.74], "La": [3.27, 3.29]}, "guest_off_its_site_Å": 0.99, "largest_move_of_a_host_atom_Å": 1.89, "the_cell's_moment_μB": 0, "highest_filled_orbital": {"eV": 0.21, "percent_on_the_guest": 3}, "lowest_empty_orbital": {"eV": 1.58, "percent_on_the_guest": 42}}, "0": {"nearest_atoms_Å": {"O": [1.99, 2.03, 2.05], "La": [3.27, 3.31, 3.38]}, "guest_off_its_site_Å": 1.03, "largest_move_of_a_host_atom_Å": 0.34, "the_cell's_moment_μB": 0, "highest_filled_orbital": {"eV": 0.03, "percent_on_the_guest": 0}, "lowest_empty_orbital": {"eV": 1.61, "percent_on_the_guest": 42}}, "-2": {"nearest_atoms_Å": {"O": [2.3, 2.3, 2.3, 2.89, 3.19, 3.19, 3.19]}, "guest_off_its_site_Å": 0.34, "largest_move_of_a_host_atom_Å": 0.78, "the_cell's_moment_μB": 0, "highest_filled_orbital": {"eV": 0.48, "percent_on_the_guest": 49}, "lowest_empty_orbital": {"eV": 4.32, "percent_on_the_guest": 4}}, "-4": {"nearest_atoms_Å": {"O": [2.81, 2.85, 3.02, 3.08, 3.08, 3.41], "La": [3.24, 3.29, 3.32]}, "guest_off_its_site_Å": 0.85, "largest_move_of_a_host_atom_Å": 1.89, "the_cell's_moment_μB": 0, "highest_filled_orbital": {"eV": 2.08, "percent_on_the_guest": 43}, "lowest_empty_orbital": {"eV": 4.13, "percent_on_the_guest": 7}}}}, "HSE06": {"moments_and_shares": "Hirshfeld's and Voronoi's, in our DFT code", "nearest_atoms_of_the_replaced_atom_Å": {"O": [2.36, 2.36, 2.36, 2.44, 2.73, 2.73, 2.73]}, "by_charge": {"+3": {"is_settled": false, "nearest_atoms_Å": {"O": [2.02, 2.04, 2.72], "La": [3.22, 3.27]}, "guest_off_its_site_Å": 1.06, "largest_move_of_a_host_atom_Å": 1.95, "the_cell's_moment_μB": 1, "moment_on_the_guest_μB": 0.01, "highest_filled_orbital": {"eV": -0.05, "percent_on_the_guest": 0}, "lowest_empty_orbital": {"eV": 2.09, "percent_on_the_guest": 1}}, "+2": {"nearest_atoms_Å": {"O": [2.02, 2.04, 2.81], "La": [3.25, 3.28]}, "guest_off_its_site_Å": 1.02, "largest_move_of_a_host_atom_Å": 1.92, "the_cell's_moment_μB": 0, "highest_filled_orbital": {"eV": 0.16, "percent_on_the_guest": 2}, "lowest_empty_orbital": {"eV": 2.79, "percent_on_the_guest": 36}}, "0": {"nearest_atoms_Å": {"O": [2.02, 2.04], "La": [3.26, 3.3, 3.37]}, "guest_off_its_site_Å": 1.03, "largest_move_of_a_host_atom_Å": 0.36, "the_cell's_moment_μB": 0, "highest_filled_orbital": {"eV": 0.02, "percent_on_the_guest": 0}, "lowest_empty_orbital": {"eV": 2.8, "percent_on_the_guest": 36}}, "-2": {"nearest_atoms_Å": {"O": [2.33, 2.33, 2.33, 2.93, 3.19, 3.19, 3.19]}, "guest_off_its_site_Å": 0.31, "largest_move_of_a_host_atom_Å": 0.79, "the_cell's_moment_μB": 0, "highest_filled_orbital": {"eV": 0.28, "percent_on_the_guest": 31}, "lowest_empty_orbital": {"eV": 5.37, "percent_on_the_guest": 5}}, "-4": {"nearest_atoms_Å": {"O": [2.82, 2.88, 3.04, 3.1, 3.11, 3.41], "La": [3.25, 3.31, 3.35]}, "guest_off_its_site_Å": 0.83, "largest_move_of_a_host_atom_Å": 1.87, "the_cell's_moment_μB": 0, "highest_filled_orbital": {"eV": 2.49, "percent_on_the_guest": 45}, "lowest_empty_orbital": {"eV": 5.04, "percent_on_the_guest": 12}}}}, "DD-RSH-CAM": {"moments_and_shares": "Hirshfeld's and Voronoi's, in our DFT code", "nearest_atoms_of_the_replaced_atom_Å": {"O": [2.36, 2.36, 2.36, 2.44, 2.73, 2.73, 2.73]}, "by_charge": {"+4": {"is_settled": false, "nearest_atoms_Å": {"O": [1.96, 1.99, 2.64], "La": [3.29, 3.34]}, "guest_off_its_site_Å": 0.84, "largest_move_of_a_host_atom_Å": 1.69, "the_cell's_moment_μB": 0, "highest_filled_orbital": {"eV": -0.15, "percent_on_the_guest": 0}, "lowest_empty_orbital": {"eV": 3.47, "percent_on_the_guest": 1}}, "+3": {"is_settled": false, "nearest_atoms_Å": {"O": [1.96, 2.0, 2.02, 2.75], "La": [3.21, 3.27]}, "guest_off_its_site_Å": 1.07, "the_cell's_moment_μB": 1, "moment_on_the_guest_μB": 0.0, "highest_filled_orbital": {"eV": -0.06, "percent_on_the_guest": 0}, "lowest_empty_orbital": {"eV": 3.79, "percent_on_the_guest": 1}}, "+2": {"nearest_atoms_Å": {"O": [2.01, 2.03, 2.85], "La": [3.25, 3.29]}, "guest_off_its_site_Å": 1.01, "largest_move_of_a_host_atom_Å": 1.95, "the_cell's_moment_μB": 0, "highest_filled_orbital": {"eV": 0.11, "percent_on_the_guest": 2}, "lowest_empty_orbital": {"eV": 4.0, "percent_on_the_guest": 37}}, "+1": {"nearest_atoms_Å": {"O": [2.1, 2.1, 2.22, 2.33, 2.67], "La": [3.27, 3.35]}, "guest_off_its_site_Å": 0.88, "largest_move_of_a_host_atom_Å": 1.95, "the_cell's_moment_μB": 1, "moment_on_the_guest_μB": 0.44, "highest_filled_orbital": {"eV": 0.33, "percent_on_the_guest": 22}, "lowest_empty_orbital": {"eV": 4.07, "percent_on_the_guest": 45}}, "-2": {"nearest_atoms_Å": {"O": [2.34, 2.34, 2.34, 2.95, 3.17, 3.17, 3.17]}, "guest_off_its_site_Å": 0.28, "largest_move_of_a_host_atom_Å": 0.79, "the_cell's_moment_μB": 0, "highest_filled_orbital": {"eV": 0.17, "percent_on_the_guest": 22}, "lowest_empty_orbital": {"eV": 6.42, "percent_on_the_guest": 3}}, "-4": {"nearest_atoms_Å": {"O": [2.79, 2.86, 3.06, 3.11, 3.11, 3.48], "La": [3.3, 3.37, 3.42]}, "guest_off_its_site_Å": 0.76, "largest_move_of_a_host_atom_Å": 1.85, "the_cell's_moment_μB": 0, "highest_filled_orbital": {"eV": 2.9, "percent_on_the_guest": 46}, "lowest_empty_orbital": {"eV": 6.05, "percent_on_the_guest": 11}}}}}, "structure": {"host": {"relaxed_in": "r²SCAN", "relaxed_by": "our DFT code", "cell": {"a": 3.935, "c": 6.127}, "sites": [["La", "2d", "1/3", "2/3", 0.2462], ["O", "1a", 0, 0, 0], ["O", "2d", "1/3", "2/3", 0.6461]], "starting_structure": "a calculated one from the Materials Project"}, "defect_in_r²SCAN": {"supercell_vectors_Å": [[7.871, 0.0, -6.127], [-3.935, 6.816, -6.127], [3.935, 6.816, 6.127]], "the_16_nearest_atoms_from_the_guest_by_charge_Å": {"+3, not settled": [["O", 1.12, -1.63, 0.16], ["O", -0.82, 1.8, 0.14], ["O", -0.89, -0.46, 1.77], ["O", 1.08, 0.59, -1.67], ["O", -1.52, -1.86, -1.13], ["La", 3.18, -0.48, -0.33], ["La", 1.22, 3.04, -0.35], ["La", -0.82, 1.78, 2.71], ["La", 1.11, -1.64, 2.74], ["O", -0.83, -2.76, -1.91], ["O", 3.14, 1.81, 0.29], ["O", 3.06, -0.47, 2.09], ["La", -0.93, 1.79, -3.25], ["O", -3.16, 0.82, -1.99], ["O", 1.13, 3.0, 2.11], ["La", 1.18, -1.49, -3.4]], "+2": [["O", 1.17, -1.6, 0.21], ["O", -0.83, 1.81, 0.12], ["O", -0.86, -0.44, 1.79], ["O", 1.12, 0.6, -1.65], ["O", -1.62, -1.91, -1.12], ["La", 3.22, -0.45, -0.3], ["La", 1.22, 3.04, -0.35], ["La", -0.81, 1.81, 2.72], ["La", 1.13, -1.6, 2.77], ["O", -0.82, -2.84, -1.98], ["O", 3.16, 1.85, 0.3], ["O", 3.1, -0.45, 2.11], ["O", 1.11, 2.98, 2.07], ["O", -3.17, 0.91, -1.91], ["La", -0.93, 1.83, -3.25], ["La", 1.16, -1.48, -3.36]], "0": [["O", 1.13, -1.62, 0.1], ["O", -0.83, 1.8, 0.16], ["O", -0.74, -0.43, 1.84], ["O", 1.02, 0.59, -1.68], ["La", 1.21, 3.01, -0.42], ["La", 3.23, -0.52, -0.46], ["La", 1.18, -1.63, 2.71], ["La", -0.8, 1.82, 2.74], ["O", -2.96, -1.66, 0.27], ["O", 3.15, 1.78, 0.17], ["O", 1.13, 2.93, 1.98], ["O", -2.99, 0.85, -2.05], ["O", 3.14, -0.54, 1.94], ["O", -0.81, -3.05, -2.09], ["La", -0.91, 1.75, -3.34], ["La", 1.09, -1.68, -3.33]], "-2": [["O", -1.96, -1.16, 0.35], ["O", -0.02, 2.28, 0.35], ["O", 1.98, -1.12, 0.36], ["O", 0.0, 0.0, 2.89], ["O", 2.14, 1.3, -1.97], ["O", -2.2, 1.21, -1.98], ["O", 0.06, -2.5, -1.98], ["La", -2.0, -1.19, 2.75], ["La", -0.03, 2.33, 2.75], ["La", 2.04, -1.14, 2.76], ["La", -3.9, -0.04, -0.3], ["La", 1.99, -3.35, -0.3], ["La", 1.92, 3.4, -0.3], ["La", -1.88, -3.41, -0.35], ["La", 3.9, 0.07, -0.35], ["La", -2.01, 3.34, -0.35]], "-4": [["O", -0.79, 2.68, 0.26], ["O", -2.7, -0.83, 0.41], ["O", -0.7, -2.13, -2.02], ["O", 1.39, 1.83, -2.05], ["O", -0.61, 0.32, 3.0], ["La", 1.52, -0.85, 2.73], ["La", 3.25, 0.39, -0.31], ["La", 1.4, -3.01, -0.26], ["O", 2.84, -1.67, 0.89], ["La", 1.23, -0.8, -3.28], ["La", -0.75, 2.63, 2.63], ["O", -3.09, 1.34, -1.92], ["La", -2.63, -0.87, 2.73], ["La", 1.19, 3.72, -0.35], ["La", -2.51, -3.04, -0.35], ["O", 3.33, 0.54, 2.12]]}}}, "notes": {"on all the methods": ["Charges from +4 to −4 were calculated, in a supercell of 60 atoms whose images lie 10.0 Å apart. There, at one mean-value k-point, away from Γ, VASP relaxed 148 defect structures with PBEsol, and then, with r²SCAN, the best at each charge that the defect held. A relaxation stops, often at its first step in the second functional, once it is predicted to gain under 4 meV more in the first or 8 meV in the second (16 after its first step), and that gain is counted. One that runs out of steps may have up to 50 meV left. The size correction (after Kumagai and Oba) uses a static permittivity of 26 to 27 by axis. Of the structures in PBEsol, 80 began from random distortions, at charges of +3, +2, +1, 0, −1, −2, −3 and −4, and 20 of these came to no usable end. Where PBEsol left other forms near the best there, the lowest few were relaxed in r²SCAN too. Last, 20 in PBEsol began from the best structure of a nearby charge, which led to a lower state at a charge of −4. That stage, with its finds carried to nearby charges, lowered the first supercell's own state by 0.20 eV at −4. Since the first supercell's size can decide between close structures, one more of them, at a charge of −2, was relaxed in r²SCAN in a larger one too. No clearly lower state came of that.", "Only the nearest neighbours are listed, so longer bonds may be left out.", "Every value leaves out spin–orbit coupling, which in r²SCAN hardly changes the host's gap.", "The host was relaxed with its symmetry kept. On a coarser k-mesh that both codes took, VASP's gap with the supercell's PAW files differs from our DFT code's in HSE06 by +0.012 eV (+0.2%), and in DD-RSH-CAM by +0.013 eV (+0.2%).", "DD-RSH-CAM's share of exact exchange comes from the electronic permittivity in r²SCAN, and wasn't made self-consistent. Fitted to the screening in the random-phase approximation on r²SCAN's bands, its inverse range is 1.44 Å⁻¹.", "The search can still miss a lower structure. In 91 settled defects of a random sample, twelve further random starting structures at each charge that they held lowered the least energy at some Fermi level by over 0.1 eV in 11, in r²SCAN's first supercell. The median of those falls was 0.4 eV (17% of the gap), and the largest 1.9 eV. Counting unstable charges too, 27 of 424 states fell by over 0.1 eV. This record's values include no such further random structures.", "At a charge of −4, the search's last stage replaced its earlier state, for a gain of under 0.5 eV. That earlier state could still be the lower in a larger supercell or a hybrid.", "To scale any error here, 0.1 eV is 1.9% of this crystal's gap in HSE06. The tests and other runs of ours that the methods' notes cite mostly used earlier builds of the programs."], "on r²SCAN": ["Aligned by the mean electrostatic potential, HSE06's valence-band top lies 0.69 eV below r²SCAN's, and its conduction-band bottom 0.35 eV above r²SCAN's, whose gap is 4.24 eV with the supercell's settings. Unless it is said below, a deep level stays put while those edges move, so its depth changes by that edge's shift.", "With r²SCAN, VASP also relaxed the states that are stable or nearly so in a larger supercell, of 120 atoms whose images lie 13.6 Å apart, and corrected them likewise. That changed their energies by −0.05 eV at +3, −0.09 eV at +2, 0.00 eV at +1, +0.03 eV at 0, +0.03 eV at −1, +0.06 eV at −2, +0.08 eV at −3 and −0.49 eV at −4. The results include those changes, while the structures and the relaxation that follows a capture are the first cell's. Any other charge takes the change of the nearest one that was repeated. Counting from the valence-band top, the first cell alone gave (+3/+2) at 0.72 eV; (+2/0) at 1.13 eV; (0/−2) at 1.77 eV; (−2/−4) at 4.82 eV. Not all of that is settled. A still larger cell might move (−2/−4) by up to as much again, either way. For the charge −4 the larger cell seems to have fallen into a lower form. Relaxed again in r²SCAN from HSE06's structure, the first cell reaches a like one, 0.56 eV below its earlier state. So at that charge r²SCAN's structure, orbitals and any capture are that form's, as are any single points on it, while its energy is still the larger cell's.", "The level (+2/0) takes more than one electron at once (negative U), and there the charge +1 lies 0.50 eV higher. The level (0/−2) takes more than one electron at once (negative U), and there the charge −1 lies 0.13 eV higher. The level (−2/−4) takes more than one electron at once (negative U), and there the charge −3 lies 0.47 eV higher.", "At a charge of −2, it has 3 O at 2.30 Å, where La had 7 O at 2.37 to 2.73 Å (of which 4 O are now 2.89 to 3.19 Å away), and lies 0.3 Å off the site, and one O atom has moved 0.8 Å away from the defect's site. At a charge of −4, it has 6 O at 2.81 to 3.41 Å and 3 La at 3.24 to 3.32 Å, where La had 7 O at 2.37 to 2.73 Å (of which 1 O is now 3.88 Å away), and lies 0.9 Å off the site, and one O atom has moved 1.9 Å away from the defect's site. At a charge of +2, it has 4 O at 1.99 to 2.08 Å, where La had 7 O at 2.37 to 2.73 Å (of which 3 O are now 2.74 to 3.81 Å away), and lies 1.0 Å off the site, and one O atom has moved 1.9 Å off its site, and two O have formed a bond of 1.50 Å. At a charge of +3, with one unpaired electron and 77% of the atoms' spin on two O, it has 4 O at 1.99 to 2.07 Å, where La had 7 O at 2.37 to 2.73 Å (of which 3 O are now 2.65 to 3.83 Å away), and lies 1.0 Å off the site, and one O atom has moved 1.9 Å off its site, and two O have formed a bond of 1.38 Å.", "At a charge of +4 it or the atoms near it can rearrange, but the best such structure that was found misses being stable by 0.57 eV where it comes nearest: it has 6 O at 2.03 to 2.11 Å, where La had 7 O at 2.37 to 2.73 Å (of which 1 O is now 2.70 Å away), and lies 0.4 Å off the site, and one O atom has moved 1.1 Å towards the defect's site, and two O have formed a bond of 1.44 Å.", "At a charge of 0 the defect can capture an electron from the conduction-band bottom, which frees 3.37 eV. The atoms then move, by 2.7 amu^½ Å in mass-weighted distance, and give 1.26 eV to phonons, so the emission peaks at 2.12 eV. Of that relaxation, 0.36 eV is the correction for the cell's size, mostly for the ions' polarisation beyond it. The motion and its forces are only those within the cell. By the forces that set off that motion, the phonons' mean energy is 62 meV, and so the Huang–Rhys factor is 20. That makes the band 0.66 eV wide at half its height in the cold, and 0.72 eV at 300 K. The two states' parabolas cross 0.89 eV up, which is the classical barrier to capture without light. Any error in HSE06's gap passes into these energies. This capture is at the level (0/−1), 1.91 eV above the valence-band top and 3.37 eV below the conduction-band bottom. That isn't among the levels above, since the state at a charge of −1 misses being stable by 0.13 eV where it comes nearest. In that state, with one unpaired electron and 57% of the atoms' spin on one Ag and one O, it has 4 O at 2.08 to 2.31 Å, where La had 7 O at 2.37 to 2.73 Å (of which 3 O are now 3.31 to 3.68 Å away), and lies 0.9 Å off the site. Stiff modes rule the phonons' mean energy, so the Huang–Rhys factor is a lower bound. This isn't the light of a transition within Ag's own d or f shells, which wasn't calculated. In our tests of an earlier version of this method in GaN, emission peaks were 0.15 to 0.9 eV too low, or 4 to 26% of its gap.", "Where Ag has a partly filled d or f shell, its levels are less sure, since r²SCAN misplaces such a shell. Much of the conduction-band bottom lies on La, whose 4f levels r²SCAN misplaces, so the defect's levels are less sure than usual. The search stops at a charge of −4, though the defect may have room for more electrons. So a level may be missing, and the formation energy too high where the Fermi level is high. No sure result came of the search for a distortion that traps a hole at a charge of −4, so a lower state at a charge of −3 may have been missed.", "These further numbers aren't settled. At a charge of −3 the search for a trapped hole found one that is bound by 4.20 eV, but its level reached the gap's other edge, where this method can't follow it. The distortion that traps the hole costs 0.71 eV, so that its light would peak at 0.38 eV.", "At a charge of +3 the last hole lies on the host, is repelled by the defect, and is bound by less than the valence-band top moves from r²SCAN to HSE06, so that charge isn't counted. Whether a charge more positive than +2 is stable isn't known, since that turns on an energy that this method can't give.", "These numbers aren't settled, and are only for information. With the Fermi level at the valence-band top, the formation energy came out at −0.34 eV at a charge of +4 and −0.91 eV at +3. Counted from the valence-band top, the runs put the level (+3/+2) at 0.69 eV.", "O₂ is taken as no richer than at 1000 K and 1 bar, and all else is at 0 K. With the Fermi level less than 0.11 eV above the valence-band top, or less than 2.42 eV below the conduction-band bottom, its energy is below zero, so it would form until it had pushed the Fermi level back.", "HSE06 often makes so wide a gap too narrow, by a few tenths of an eV or, in the widest, by over 2 eV, so levels may lie further from one edge or both than is given, and one just inside the true gap may be missed. The edges' error also passes into the formation energies of charged states, and of those with a shallow or localised carrier.", "At a charge of +2, some of the holes are in a bond between the host's own O atoms. In r²SCAN the lowest such bond that we found in the perfect crystal, calculated likewise, has its own level (+2/0) 0.62 eV above the valence-band top. To move two of the defect's holes into one far away would cost 1.14 eV at +2.", "The chemical potentials rest on energies at 0 K in r²SCAN, by our DFT code, of the elements, the host and any competing phases, each relaxed within its symmetry and searched for lower magnetic states in small cells. Those phases were picked from lists of known and predicted crystals by earlier calculations and learned potentials' estimates, so one may have been missed. Unmeasured cells that seem to be only the host with a little of the guest weren't counted."], "on HSE06": ["Our DFT code then relaxed the perfect cell and twelve of the defect's structures in HSE06, on the same lattice. The perfect cell's atoms moved by up to 0.01 Å, which gained 0.01 eV, and the defect's structures were given the same moves beforehand. The valence-band top and the gap of 5.23 eV are HSE06's by our DFT code for the crystal's own cell, whose atoms were relaxed likewise, but on a k-mesh and with its symmetry kept. That narrowed the gap by 0.05 eV.", "A charge of +3 isn't counted, since in r²SCAN the last carrier at +3 lies on the host, and is repelled by the defect.", "At each structure's end our DFT code searched for a lower electronic state, with the net spin free. The atoms were held in that search, so it can miss a state that is lower only once they have moved. For the states that count it found none more than 0.03 eV lower.", "At a charge of +4 the defect was also relaxed from the structure and spin that it has in DD-RSH-CAM, which gave the state that counts, whose gain on relaxing is from there. At a charge of −4 the defect was also relaxed from the structure and spin that it has in DD-RSH-CAM, which gave the state that counts, whose gain on relaxing is from there.", "With r²SCAN, VASP also relaxed the states that are stable or nearly so in a larger supercell, of 120 atoms whose images lie 13.6 Å apart, and corrected them likewise. That changed their energies by −0.05 eV at +3, −0.09 eV at +2, 0.00 eV at +1, +0.03 eV at 0, +0.03 eV at −1, +0.06 eV at −2, +0.08 eV at −3 and −0.49 eV at −4. HSE06 wasn't run in that cell, and its energies at those charges are given the same changes. A still larger cell might move a level by up to as much again, either way. Any other charge takes the change of the nearest one that was repeated. An exception is a charge of −4, where HSE06's energy is changed by +0.07 eV instead. There the larger cell seems to have fallen into a lower form that HSE06's cell already has, and whose gain would otherwise count twice. Relaxed in r²SCAN from HSE06's structure, and corrected likewise, the first cell too ends below its earlier energy, by at least the part that is left out.", "As the Fermi level rises through the gap, the defect's charge seems to go from +3 to +2, then 0, then −2, then −4. (+3/+2) isn't settled, and came out 0.77 eV above the valence-band top and 4.47 eV below the conduction-band bottom. (+2/0) lies 1.29 eV above the valence-band top and 3.94 eV below the conduction-band bottom. It takes more than one electron at once (negative U), and there the charge +1 lies 0.25 eV higher. (0/−2) lies 1.59 eV above the valence-band top and 3.65 eV below the conduction-band bottom. It takes more than one electron at once (negative U), and there the charge −1 lies 0.18 eV higher. (−2/−4) lies 4.57 eV above the valence-band top and 0.66 eV below the conduction-band bottom. It takes more than one electron at once (negative U), and there the charge −3 lies 0.47 eV higher.", "Counting from the valence-band top, the study from r²SCAN's energies, in HSE06's gap of 5.28 eV on r²SCAN's structure, has (+3/+2) at 0.68 eV; (+2/0) at 1.19 eV; (0/−2) at 1.78 eV; (−2/−4) at 4.55 eV. Not all of that study's levels are settled.", "At a charge of −2, it has 3 O at 2.33 Å, where La had 7 O at 2.36 to 2.73 Å (of which 4 O are now 2.93 to 3.19 Å away), and lies 0.3 Å off the site, and one O atom has moved 0.8 Å away from the defect's site. At a charge of −4, it has 6 O at 2.82 to 3.41 Å and 3 La at 3.25 to 3.35 Å, where La had 7 O at 2.36 to 2.73 Å (of which 1 O is now 3.89 Å away), and lies 0.8 Å off the site, and one O atom has moved 1.9 Å away from the defect's site.", "The defect's own relaxation in HSE06 gained 0.05 eV at +4, 0.17 eV at +3, 0.05 eV at +2, 0.04 eV at +1, 0.03 eV at 0, 0.03 eV at −1, 0.02 eV at −2, 0.02 eV at −3 and 0.03 eV at −4.", "The following capture's numbers are only for information, and aren't settled, since one of its two states isn't counted as stable. At a charge of 0 the defect can capture an electron from the conduction-band bottom, which frees 3.46 eV. The atoms then move, by 2.8 amu^½ Å in mass-weighted distance, and give 1.35 eV to phonons, so the emission peaks at 2.11 eV. Of that relaxation, 0.37 eV is the correction for the cell's size, mostly for the ions' polarisation beyond it. The motion and its forces are only those within the cell. By the forces that set off that motion, the phonons' mean energy is 65 meV, and so the Huang–Rhys factor is 21. That makes the band 0.70 eV wide at half its height in the cold, and 0.76 eV at 300 K. The two states' parabolas cross 0.82 eV up, which is the classical barrier to capture without light. Any error in HSE06's gap passes into these energies. This capture is at the level (0/−1), 1.77 eV above the valence-band top and 3.46 eV below the conduction-band bottom. That isn't among the levels above, since the state at a charge of −1 misses being stable by 0.18 eV where it comes nearest. In that state, with one unpaired electron and 57% of the atoms' spin on one Ag and one O, it has 4 O at 2.08 to 2.31 Å, where La had 7 O at 2.36 to 2.73 Å (of which 3 O are now 3.31 to 3.69 Å away), and lies 0.9 Å off the site.", "Where Ag has a partly filled d or f shell, its levels are less sure, since its starting structures and spins come from semilocal functionals, and a hybrid too can misplace such a shell. Much of the conduction-band bottom lies on La, whose 4f levels r²SCAN misplaces, so the defect's levels are less sure than usual. The search stops at a charge of −4, though the defect may have room for more electrons. So a level may be missing where the Fermi level is high. No sure result came of the search for a distortion that traps a hole at a charge of −4, so a lower state at a charge of −3 may have been missed.", "HSE06 often makes so wide a gap too narrow, by a few tenths of an eV or, in the widest, by over 2 eV, so levels may lie further from one edge or both than is given, and one just inside the true gap may be missed.", "The search can miss holes that are trapped on separate anions, and the hybrid was given a further start for them only where its notes say so, on one choice of atoms. So a state with several holes may lie lower than any here, by some tenths of an eV or more, which would move or add levels on the valence band's side.", "At a charge of +2, some of the holes are in a bond between the host's own O atoms. In HSE06 the lowest such bond that we found in the perfect crystal, calculated likewise, has its own level (+2/0) 0.79 eV above the valence-band top. To move two of the defect's holes into one far away would cost 1.01 eV at +2."], "on DD-RSH-CAM": ["Our DFT code then relaxed the perfect cell and eleven of the defect's structures in DD-RSH-CAM, on the same lattice. The perfect cell's atoms moved by up to 0.01 Å, which gained 0.03 eV, and the defect's structures were given the same moves beforehand. The valence-band top and the gap of 6.23 eV are DD-RSH-CAM's by our DFT code for the crystal's own cell, whose atoms were relaxed likewise, but on a k-mesh and with its symmetry kept. That narrowed the gap by 0.07 eV. DD-RSH-CAM's share of exact exchange falls from 100% at short range to 22% at long range, which is the inverse of the crystal's electronic permittivity, and is half way between at 0.3 Å.", "A charge of +4 or +3 isn't counted, since in r²SCAN the last carrier at +3 lies on the host, and is repelled by the defect.", "At each structure's end our DFT code searched for a lower electronic state, with the net spin free. The atoms were held in that search, so it can miss a state that is lower only once they have moved. At a charge of +4 the state that counts is that search's, with opposed moments and no net spin, and lies 1.50 eV below the state with no net spin from which the search began, which is part of its gain on relaxing. At a charge of −4 the state that counts is that search's, with no net spin, and lies 0.84 eV below the state with two unpaired electrons from which the search began, which is part of its gain on relaxing.", "With r²SCAN, VASP also relaxed the states that are stable or nearly so in a larger supercell, of 120 atoms whose images lie 13.6 Å apart, and corrected them likewise. That changed their energies by −0.05 eV at +3, −0.09 eV at +2, 0.00 eV at +1, +0.03 eV at 0, +0.03 eV at −1, +0.06 eV at −2, +0.08 eV at −3 and −0.49 eV at −4. DD-RSH-CAM wasn't run in that cell, and its energies at those charges are given the same changes. A still larger cell might move a level by up to as much again, either way. Any other charge takes the change of the nearest one that was repeated. An exception is a charge of −4, where DD-RSH-CAM's energy is changed by +0.08 eV instead. There the larger cell seems to have fallen into a lower form that DD-RSH-CAM's cell already has, and whose gain would otherwise count twice. Relaxed in r²SCAN from DD-RSH-CAM's structure, and corrected likewise, the first cell too ends below its earlier energy, by at least the part that is left out.", "As the Fermi level rises through the gap, the defect's charge seems to go from +4 to +3, then +2, then +1, then −2, then −4. (+4/+3) isn't settled, and came out 0.02 eV above the valence-band top and 6.21 eV below the conduction-band bottom. (+3/+2) isn't settled, and came out 1.61 eV above the valence-band top and 4.62 eV below the conduction-band bottom. (+2/+1) lies 1.96 eV above the valence-band top and 4.27 eV below the conduction-band bottom. (+1/−2) lies 2.10 eV above the valence-band top and 4.14 eV below the conduction-band bottom. It takes more than one electron at once (negative U), and there the charge 0 lies 0.04 eV higher and −1 lies 0.15 eV higher. (−2/−4) lies 5.27 eV above the valence-band top and 0.96 eV below the conduction-band bottom. It takes more than one electron at once (negative U), and there the charge −3 lies 0.44 eV higher.", "Counting from the valence-band top, the study from r²SCAN's energies, in HSE06's gap of 5.3 eV, has (+3/+2) at 0.68 eV; (+2/0) at 1.19 eV; (0/−2) at 1.78 eV; (−2/−4) at 4.55 eV. That puts (+3/+2) 4.60 eV, (+2/0) 4.09 eV, (0/−2) 3.50 eV and (−2/−4) 0.74 eV below HSE06's conduction-band bottom. Not all of that study's levels are settled.", "At a charge of −2, it has 3 O at 2.34 Å, where La had 7 O at 2.36 to 2.73 Å (of which 4 O are now 2.95 to 3.17 Å away), and lies 0.3 Å off the site, and one O atom has moved 0.8 Å away from the defect's site. At a charge of −4, it has 5 O at 2.79 to 3.11 Å and 2 La at 3.30 to 3.37 Å, where La had 7 O at 2.36 to 2.73 Å (of which 2 O are now 3.48 to 3.82 Å away), and lies 0.8 Å off the site, and one O atom has moved 1.9 Å away from the defect's site. At a charge of +1, with one unpaired electron and 40% of the atoms' spin on one Ag, it has 4 O at 2.10 to 2.33 Å, where La had 7 O at 2.36 to 2.73 Å (of which 3 O are now 2.67 to 3.76 Å away), and lies 0.9 Å off the site, and one O atom has moved 2.0 Å off its site, and two O have formed a bond of 1.45 Å. At a charge of +3, with one unpaired electron and 94% of the atoms' spin on two O, it has 4 O at 1.96 to 2.02 Å, where La had 7 O at 2.36 to 2.73 Å (of which 3 O are now 2.75 to 3.93 Å away), and lies 1.1 Å off the site, and one O atom has moved 2.0 Å off its site, and two O have formed a bond of 1.30 Å.", "At a charge of 0 it can rearrange, but the best such structure that was found misses being stable by 0.04 eV where it comes nearest: it has 4 O at 1.95 to 2.01 Å, where La had 7 O at 2.36 to 2.73 Å (of which 3 O are now 3.48 to 3.84 Å away), and lies 1.0 Å off the site.", "The defect's own relaxation in DD-RSH-CAM gained 1.70 eV at +4, 0.32 eV at +3, 0.13 eV at +2, 0.09 eV at +1, 0.07 eV at 0, 0.04 eV at −1, 0.04 eV at −2, 0.05 eV at −3 and 0.91 eV at −4.", "The following capture's numbers are only for information, and aren't settled, since one of its two states isn't counted as stable. At a charge of +1 the defect can capture an electron from the conduction-band bottom, which frees 4.10 eV. The atoms then rearrange, by 11.5 amu^½ Å in mass-weighted distance, and give 1.60 eV to phonons, so the emission peaks at 2.50 eV. Of that relaxation, 0.37 eV is the correction for the cell's size, mostly for the ions' polarisation beyond it. The motion and its forces are only those within the cell. An atom moves by 1.5 Å or more, even to the nearest copy of the final structure. Any error in DD-RSH-CAM's gap passes into these energies. So this capture's relaxation probably includes a step from one well to another, which one pair of parabolas doesn't describe, and no phonon energy, Huang–Rhys factor, barrier or width is given. This capture is at the level (+1/0), 2.13 eV above the valence-band top and 4.10 eV below the conduction-band bottom. That isn't among the levels above, since the state at a charge of 0 misses being stable by 0.04 eV where it comes nearest. In that state, it has 4 O at 1.95 to 2.01 Å, where La had 7 O at 2.36 to 2.73 Å (of which 3 O are now 3.48 to 3.84 Å away), and lies 1.0 Å off the site.", "Where Ag has a partly filled d or f shell, its levels are less sure, since its starting structures and spins come from semilocal functionals, and a hybrid too can misplace such a shell. Much of the conduction-band bottom lies on La, whose 4f levels r²SCAN misplaces, so the defect's levels are less sure than usual. That near the valence-band top, and at so high a charge, (+4/+3) may not lie in the gap at all, given the error of the correction for the cell's size. The search stops at a charge of −4, though the defect may have room for more electrons. So a level may be missing where the Fermi level is high. No sure result came of the search for a distortion that traps a hole at a charge of −4, so a lower state at a charge of −3 may have been missed.", "In our tests on oxides of Zn, Cd or main-group metals, DD-RSH-CAM's gap was usually wider than the measured one, in nine of them by 0.7 eV on average. So this gap may be too wide, and levels may lie nearer one edge or both than is given.", "The search can miss holes that are trapped on separate anions, and the hybrid was given a further start for them only where its notes say so, on one choice of atoms. So a state with several holes may lie lower than any here, by some tenths of an eV or more, which would move or add levels on the valence band's side."]}, "run_times": ["HSE06 single point, with a search for lower states, in our DFT code, 2 runs (60 atoms): 315 to 1,019 s each on 8 vCPUs (AMD EPYC, Intel Xeon).", "HSE06 relaxation, with a search for lower states, in our DFT code, 13 runs (60 atoms): 194 to 5,999 s each on 8 vCPUs (AMD EPYC, Intel Xeon).", "HSE06 band edges of the host in our DFT code (5 atoms): 12 s on 16 vCPUs (AMD EPYC).", "HSE06 relaxation of the host's own cell in our DFT code (5 atoms): 23 s on 8 vCPUs (AMD EPYC).", "HSE06 band edges of the host in our DFT code (5 atoms): 26 s on 8 vCPUs (AMD EPYC).", "DD-RSH-CAM single point, with a search for lower states, in our DFT code, 2 runs (60 atoms): 182 to 382 s each on 8 vCPUs (AMD EPYC).", "DD-RSH-CAM relaxation, with a search for lower states, in our DFT code, 14 runs (60 atoms): 399 to 20,006 s each on 8 vCPUs (AMD EPYC, Intel Xeon).", "DD-RSH-CAM band edges of the host in our DFT code (5 atoms): 14 s on 16 vCPUs (AMD EPYC).", "DD-RSH-CAM relaxation of the host's own cell in our DFT code (5 atoms): 40 s on 8 vCPUs (Intel Xeon).", "DD-RSH-CAM band edges of the host in our DFT code (5 atoms): 98 s on 8 vCPUs (Intel Xeon).", "HSE06 single point of a reference in our DFT code, 2 runs (1 to 4 atoms): 16 to 67 s each on 8 vCPUs (AMD EPYC).", "r²SCAN single point, with a search for lower states, in our DFT code, 6 runs (60 atoms): 45 to 242 s each on 8 vCPUs (AMD EPYC, Intel Xeon).", "r²SCAN single point of a reference in our DFT code, 2 runs (1 to 4 atoms): 4 to 5 s each on 8 vCPUs (AMD EPYC).", "G₀W₀ of the host in our DFT code (5 atoms): 14 s on 16 vCPUs (AMD EPYC).", "G₀W₀ of a doped supercell in our DFT code, 3 runs (60 atoms): 208 to 229 s each on 16 vCPUs (Intel Xeon)."]}